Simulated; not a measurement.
{"formula": "Sb16Se21S3", "space_group": "P-1", "property": "effective masses", "method": {"name": "r²SCAN+rVV10 without spin–orbit coupling or phonons, as the bare bands' conductivity masses, averaged over each edge's carriers at 300 K", "program": "The DFT code and BoltzTraP2 26.3.1", "known_error": "In our tests against HSE06 with spin–orbit coupling, r²SCAN's mean masses were 8% off for the electrons of 12 semiconductors and 13% off for the holes of nine, which were mostly too light."}, "notes": ["A carrier's mass is the harmonic mean over directions.", "The distance to the next band is the least at one k-point, among the states within 0.1 eV of the edge.", "Spin–orbit coupling on its heavy atoms can change the masses markedly.", "Coordinates of k are in the reciprocal axes of the conventional cell.", "The remaining notes are on the crystal's structure and ground state.", "Without spin–orbit coupling, a narrow gap in r²SCAN+rVV10 of a compound of Sb, Te, Hg or Tl can be too wide as well as too narrow."], "values": {"electron_mass_mₑ": 0.42, "electron_masses_by_direction_mₑ": {"along [110]": 0.17, "at 3° from [1−10]": 1.1, "at 3° from the normal to the ab plane": 4.6}, "electron_density_of_states_mass_mₑ": 1.3, "effective_density_of_conduction_states_at_300_K_per_cm3": 3.8e+19, "conduction_bottom_at": "near k = (0.33, −0.33, 0)", "distance_to_the_next_conduction_band_eV": 0.0, "hole_mass_mₑ": 1.2, "hole_masses_by_direction_mₑ": {"along [1−10]": 0.77, "along [110]": 1.2, "normal to the ab plane": 2.8}, "hole_density_of_states_mass_mₑ": 2.3, "effective_density_of_valence_states_at_300_K_per_cm3": 8.7e+19, "valence_top_at": "near k = (0.08, 0.13, 0.39)", "distance_to_the_next_valence_band_eV": 0.02}, "structure": {"cell": {"a": 14.046, "b": 14.048, "c": 14.379, "alpha": 108.29, "beta": 108.12, "gamma": 111.15}, "sites": [["Sb", "2i", 0.0374, 0.3669, 0.0291], ["Sb", "2i", 0.1047, 0.6399, 0.361], ["Sb", "2i", 0.1174, 0.1548, 0.1432], ["Sb", "2i", 0.1166, 0.2883, 0.5305], ["Sb", "2i", 0.1318, 0.0984, 0.8561], ["Sb", "2i", 0.1358, 0.9582, 0.4696], ["Sb", "2i", 0.155, 0.6147, 0.6472], ["Sb", "2i", 0.2123, 0.8844, 0.9696], ["Sb", "2i", 0.2896, 0.6173, 0.032], ["Sb", "2i", 0.3429, 0.8817, 0.358], ["Sb", "2i", 0.3628, 0.3984, 0.1414], ["Sb", "2i", 0.3682, 0.5397, 0.5307], ["Sb", "2i", 0.3833, 0.2131, 0.4689], ["Sb", "2i", 0.3842, 0.3445, 0.8531], ["Sb", "2i", 0.4035, 0.8698, 0.6456], ["Sb", "2i", 0.4604, 0.133, 0.97], ["Se", "2i", 0.0305, 0.9, 0.054], ["Se", "2i", 0.053, 0.8621, 0.7908], ["Se", "2i", 0.0972, 0.1549, 0.6286], ["Se", "2i", 0.0987, 0.6536, 0.8735], ["Se", "2i", 0.1016, 0.4743, 0.447], ["Se", "2i", 0.1381, 0.4453, 0.7101], ["Se", "2i", 0.148, 0.7811, 0.5556], ["Se", "2i", 0.1538, 0.0962, 0.3726], ["Se", "2i", 0.1534, 0.6006, 0.1298], ["Se", "2i", 0.1952, 0.3899, 0.2097], ["Se", "2i", 0.2206, 0.3514, 0.9453], ["Se", "2i", 0.3025, 0.1098, 0.7896], ["Se", "2i", 0.3459, 0.8998, 0.871], ["Se", "2i", 0.3509, 0.4056, 0.6268], ["Se", "2i", 0.3623, 0.0532, 0.2909], ["Se", "2i", 0.3904, 0.6977, 0.7104], ["Se", "2i", 0.3989, 0.3458, 0.369], ["Se", "2i", 0.4028, 0.0328, 0.5559], ["Se", "2i", 0.4059, 0.8506, 0.1272], ["Se", "2i", 0.4451, 0.638, 0.2116], ["Se", "2i", 0.4721, 0.6016, 0.9486], ["S", "2i", 0.1203, 0.8086, 0.3025], ["S", "2i", 0.2683, 0.1525, 0.0448], ["S", "2i", 0.3462, 0.7323, 0.4548]], "relaxed_in": "r²SCAN+rVV10", "starting_structure": "an ordered model of a disordered alloy, made by putting other elements into a structure from the Materials Project or the Crystallography Open Database and relaxing it with the learned potential PET-OMat"}, "ground_state": {"method": "r²SCAN+rVV10", "program": "dft", "energy_above_hull_meV_per_atom": 2, "magnetic_order": "none"}, "run_times": {"this_property": ["r²SCAN+rVV10 single point with band energies, 9 runs (80 atoms, 8 k-points): from 62 s (bands at 2 k-points) to 16 min (bands at 264 k-points) on 16 vCPUs (AMD EPYC), summing to 84 min.", "BoltzTraP2, band interpolation and Boltzmann transport (80 atoms, 21 bands, 645 irreducible k-points): 9 s on 4 vCPUs (Intel Xeon).", "Together these used 22 vCPU-hours."]}}